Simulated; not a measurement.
{"formula": "CsLi3Y2S5", "space_group": "Cmcm", "property": "spin–orbit splittings at the band edges", "method": {"name": "r²SCAN with spin–orbit coupling", "program": "dft", "known_error": "In our tests on 11 semiconductors with no atom heavier than tellurium, r²SCAN's split-off energies were typically 5% under the measured ones (in Carrier and Wei, arXiv:cond-mat/0403409), while its gaps are usually too narrow, and its spin splittings have had only one test against measurement (Sakano et al., arXiv:1205.3005)."}, "notes": ["The bands, and so the gap, were made self-consistent with spin–orbit coupling, with no atom moved.", "The crystal has an inversion, which with time reversal keeps every level twofold, so no band's spins are split.", "Coordinates of k are in the reciprocal axes of the conventional cell.", "The remaining notes are on the crystal's structure and ground state.", "The gap in r²SCAN is typically 20 to 30% too narrow, by our tests."], "caution": "Some of these results are doubtful; see the notes after them.", "structure": {"cell": {"a": 4.019, "b": 14.683, "c": 16.92}, "sites": [["Cs", "4c", 0, 0.071, 0.25], ["Li", "4c", 0, 0.3597, 0.25], ["Li", "8f", 0, 0.4207, 0.5426], ["Y", "8f", 0, 0.194, 0.5942], ["S", "4c", 0, 0.7723, 0.25], ["S", "8f", 0, 0.176, 0.0674], ["S", "8f", 0, 0.4306, 0.1088]], "relaxed_in": "r²SCAN", "starting_structure": "a guess, made by putting other elements into another crystal's structure, and relaxing or resizing it with learned potentials"}, "values": {"r²SCAN_gap_without_the_coupling_eV": 2.97, "r²SCAN_gap_with_the_coupling_eV": 2.94, "valence_top_at": "Γ", "conduction_bottom_at": "zone-boundary point k = (0, 1, 0)", "valence_spin_splitting_meV": 0, "valence_spin_splitting_coefficient_α_eV_Å": 0, "conduction_spin_splitting_meV": 0, "conduction_spin_splitting_coefficient_α_eV_Å": 0}, "ground_state": {"method": "r²SCAN", "program": "dft", "energy_above_hull_meV_per_atom": 0, "magnetic_order": "none"}, "notes_on_the_results": {"notes": ["Without the coupling, the valence edge at Γ has three levels within 136 meV. With it, the second pair of levels there lies 56 meV lower than the first, and the third 177 meV lower. The closest fit to one threefold level has a split-off energy of 96 meV. That doesn't count as a value, since without the coupling another level lies only 54 meV beyond them, and may be among those pairs.", "Without the coupling, the conduction edge isn't a threefold level that lies clear of the other bands, so it gets no split-off energy."]}, "run_times": {"this_property": ["r²SCAN+SOC single point with band energies (22 atoms, 20 k-points, with a search for the band edges over many further k-points): 36 s on 16 vCPUs (Intel Xeon)."]}}